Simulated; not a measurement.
{"formula": "GeAsS", "space_group": "Pnna", "property": "point defect", "of": {"defect": "As vacancy"}, "method": {"name": "r²SCAN+rVV10 supercell at one k-point, searched from several starting structures in PBEsol, corrected for its size, and set against HSE06's band edges", "program": "VASP 6.6.1, with our DFT code for the band edges and the permittivity, and pydefect 0.10.1 for the correction", "known_error": "This sort of defect wasn't checked systematically, but donors' levels deeper than 0.1 eV were 0.4 eV from measured ones on average, and anion vacancies' 0.6 eV; formation energies were 0.5 eV off for Schottky and Frenkel pairs, nearly all in halides, and a like calculation of neutral oxygen vacancies was 0.8 eV off."}, "notes": ["Charges from +3 to −3 were calculated, in a supercell of 48 atoms whose images lie 10.0 Å apart. There, at one mean-value k-point, away from Γ, VASP relaxed 20 defect structures with PBEsol, and then, with r²SCAN+rVV10, the best at each charge that the defect held. A relaxation stops, often at its first step in the second functional, once it is predicted to gain under 4 meV more in the first or 8 meV in the second, and that gain is counted. One that runs out of steps may have up to 50 meV left. The size correction (after Kumagai and Oba) uses a static permittivity of 6.8 to 12.2 by axis.", "Only the nearest neighbours are listed, so longer bonds may be left out.", "The remaining notes are on the crystal's structure and ground state.", "The gap in r²SCAN+rVV10 is typically 20 to 30% too narrow, by our tests."], "caution": "Some of these results are doubtful; see the notes after them.", "structure": {"cell": {"a": 4.981, "b": 10.004, "c": 11.635}, "sites": [["Ge", "4c", 0.25, 0, 0.2373], ["Ge", "4d", 0.6909, 0.25, 0.25], ["As", "8e", 0.0814, 0.5897, 0.8751], ["S", "8e", 0.0743, 0.651, 0.3811]], "relaxed_in": "r²SCAN+rVV10", "starting_structure": "a guess, made by putting other elements into another crystal's structure, and relaxing or resizing it with learned potentials"}, "values": {"stable_charges": null, "transition_levels": null, "formation_energy_with_fermi_level_at_valence_band_top_eV": null, "formation_energy_with_fermi_level_in_mid_gap_eV": null}, "ground_state": {"method": "r²SCAN+rVV10", "program": "our DFT code", "energy_above_hull_meV_per_atom": 0, "magnetic_order": "none"}, "notes_on_the_results": {"notes": ["The band edges are HSE06's, by our DFT code, 2.6 eV apart. Aligned by the mean electrostatic potential, HSE06's valence-band top lies 0.24 eV below r²SCAN+rVV10's, and its conduction-band bottom 0.24 eV above r²SCAN+rVV10's, whose gap is 2.11 eV with the supercell's settings. Unless it is said below, a deep level stays put while those edges move, so its depth changes by that edge's shift.", "The defect's levels aren't settled, since at a charge of +3 the whole cell rearranged. Started from the same rearrangement, the perfect supercell gains nothing that matters in PBEsol, so the rearrangement is the defect's own, and reaches too far for this cell.", "The study goes on without counting those runs of the defect, so none of the numbers below is settled. That leaves no calculated state at a charge of +3, though one there may be stable. It may lie far lower, so any formation energy below may be far too high, and any charge beyond those that were calculated is a guess. As the Fermi level rises through the gap, the defect's charge goes from +1 to 0, then −1, then −2, then −3. (+1/0) lies 0.94 eV above the valence-band top and 1.65 eV below the conduction-band bottom. (0/−1) lies 1.42 eV above the valence-band top and 1.17 eV below the conduction-band bottom. (−1/−2) lies 1.99 eV above the valence-band top and 0.60 eV below the conduction-band bottom. (−2/−3) lies 2.42 eV above the valence-band top and 0.16 eV below the conduction-band bottom.", "At a charge of +1, its 2 nearest Ge (at first 2.46 Å away) move by up to 0.8 Å outwards and 0.1 Å inwards, and its nearest As (at first 2.46 Å away) moves about 0.7 Å inwards. At a charge of 0, with one unpaired electron and 67% of the atoms' spin on four Ge and three As, one As atom nearby moves 1.2 Å, to lie between two empty sites, and then has 4 Ge at 2.65 to 2.73 Å. At a charge of −1, its 2 nearest Ge (at first 2.46 Å away) move by 0.2 to 0.7 Å inwards, and its nearest As (at first 2.46 Å away) moves about 0.2 Å inwards. At a charge of −2, with one unpaired electron and 59% of the atoms' spin on one As and two Ge, its 2 nearest Ge (at first 2.46 Å away) move by 0.2 to 0.6 Å inwards, and its nearest As (at first 2.46 Å away) moves about 0.1 Å inwards. At a charge of −3, its 2 nearest Ge (at first 2.46 Å away) move about 0.3 Å inwards, and its nearest As (at first 2.46 Å away) moves about 0.25 Å inwards.", "Formation energy, not settled: 2.13 eV with the Fermi level in mid-gap (1.19 eV at the valence-band top and 0.20 eV at the conduction-band bottom), under the conditions of growth that favour the defect most, with a chemical potential, counted from the element at 0 K, of −0.16 eV for As, in equilibrium with elemental Ge and solid GeS₂ from the Materials Project. Under the conditions that favour it least, it costs 0.16 eV more.", "At a charge of −1 the defect can capture a hole from the valence-band top, which frees 1.42 eV. Its luminescence isn't settled, since its levels aren't, so these numbers are only for information. The atoms then move, by 14.1 amu^½ Å in mass-weighted distance, and give 0.42 eV to phonons, so the emission peaks at 1.00 eV. Of that relaxation, 0.05 eV is the correction for the cell's size, mostly for the ions' polarisation beyond it. The motion and its forces are only those within the cell. By the forces that set off that motion, the phonons' mean energy is 16 meV, and so the Huang–Rhys factor is 25. That makes the band 0.19 eV wide at half its height in the cold, and 0.35 eV at 300 K. The two states' parabolas cross 0.60 eV up, which is the classical barrier to capture without light. Any error in HSE06's gap passes into these energies.", "At a charge of +3 at least one starting structure didn't settle, or rearranged the whole cell, and is left out. That near the conduction-band bottom, and at so high a charge, (−2/−3) may not lie in the gap at all, given the error of the correction for the cell's size.", "These further numbers aren't settled. A state at a charge of +3 isn't counted, since the whole cell rearranged. If it is counted, then by r²SCAN+rVV10's own states, at +3, +1, 0, −1, −2 and −3, the uncounted state at a charge of +3 misses being stable by 0.12 eV."]}, "run_times": {"this_property": ["Our DFT code, r²SCAN single point (24 atoms, 16 k-points): 14 s on 4 vCPUs (AMD EPYC).", "Our DFT code, r²SCAN single point (24 atoms, 72 k-points): 11 s on 16 vCPUs (AMD EPYC).", "Our DFT code, r²SCAN single point with band energies, 3 runs (24 atoms, 16 k-points): from 9 s (bands at 20 k-points) to 19 s (bands at 53 k-points) on 16 vCPUs (AMD EPYC), summing to 42 s.", "Our DFT code, r²SCAN single point with band energies, 2 runs (24 atoms): 21 s (16 k-points, bands at 10 k-points) and 26 s (32 k-points, bands at 4 k-points) on 4 vCPUs (AMD EPYC).", "Our DFT code, HSE06 single point with band energies (24 atoms, 20 k-points, bands at 5 k-points): 3.6 min on 32 vCPUs (AMD EPYC).", "Our DFT code, r²SCAN DFPT Γ-point phonons, permittivity and Born charges with their ground state (24 atoms, 36 k-points, further k-points of its own for the field's response): 3.0 min on 16 vCPUs (AMD EPYC).", "pydefect, finite-size charge corrections, 23 runs: 2 to 3 s each on 4 vCPUs, summing to 47 s.", "Its runs, timed or not, include those on the perfect crystal, and any on an element, but not those behind its hull of competing phases."]}}